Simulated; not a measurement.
{"formula": "MnWO4", "space_group": "C2/c", "property": "Bader charges", "method": {"name": "r²SCAN+U+rVV10 (U = 1.7 eV on Mn and 3 eV on W), with Bader's analysis of the density", "program": "our DFT code", "known_error": "In our tests on over 100 crystals, our DFT code's and VASP's mean charges of an element differed by 0.01 e in the median, and by about 0.3 e at most, in perchlorates, where our DFT code's match a calculation with all the electrons."}, "notes": ["Sites are numbered by element in the order of the structure's list, and are given only where an element's atoms differ by 0.05 e or more.", "A Bader charge is not an oxidation state: in a salt it's usually smaller, and in an alloy it also counts how the atoms share the space.", "Our own script averages the atoms' charges, and gives any maximum of the density on a bond between two like atoms of a non-metal or metalloid to those atoms.", "The values leave out spin–orbit coupling.", "The remaining notes are on the crystal's structure and ground state.", "In our tests on oxides of divalent Mn or Ni, the gap in r²SCAN with a U was mostly too narrow, by up to 1.8 eV.", "r²SCAN+U+rVV10 can choose the wrong magnetic order, or give one to a crystal that really has none."], "caution": "The crystal's structure or ground state is in some doubt; see the notes after the results.", "structure": {"cell": {"a": 6.727, "b": 11.231, "c": 4.796, "beta": 130.86}, "sites": [["Mn", "4e", 0, 0.1372, 0.25], ["W", "4e", 0, 0.6001, 0.25], ["O", "8f", 0.1786, 0.3015, 0.6926], ["O", "8f", 0.232, 0.4581, 0.2339]], "relaxed_in": "r²SCAN+U+rVV10 (U = 1.7 eV on Mn and 3 eV on W)", "starting_structure": "a calculated one from the Alexandria database"}, "values": {"mean_charges_e": {"Mn": 1.63, "W": 3.12, "O": -1.19}, "charges_of_unlike_sites_e": {"O1": -1.14, "O2": -1.24}, "mean_basin_volumes_Å3": {"Mn": 9.9, "W": 9.0, "O": 12.4}}, "ground_state": {"method": "r²SCAN+U+rVV10", "program": "our DFT code", "energy_above_hull_meV_per_atom": 69, "magnetic_order": "antiferromagnetic"}, "notes_on_the_results": {"notes": ["The remaining notes are on the crystal's structure and ground state.", "The crystal's relaxation moved far from the starting structure.", "The crystal's strongest bonds, judged by their lengths, formed layers before its relaxation, and now form a three-dimensional network.", "The crystal lies 69 meV per atom above another structure of this formula, a measured one (COD 9013908) in space group P2/c."]}, "run_times": {"this_property": ["Our DFT code, r²SCAN+U+rVV10 single point with Bader charges (24 atoms, 144 k-points, spin-polarised): 2.5 min on 16 vCPUs (Intel Xeon)."]}}